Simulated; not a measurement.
{"formula": "SrBi6O4(PO4)4", "space_group": "P-1", "property": "point defect", "of": {"defect": "interstitial H"}, "method": {"name": "r²SCAN supercell at one k-point, searched from several starting structures in PBEsol, corrected for its size, and set against HSE06's band edges", "program": "VASP 6.6.1, with our DFT code for the band edges and the permittivity, and pydefect 0.10.1 for the correction", "known_error": "Hydrogen's levels were 0.07 eV from measured ones on average in eight semiconductors, though in wide gaps it came out deep where a shallow state is also seen; formation energies were 0.5 eV off for Schottky and Frenkel pairs, nearly all in halides, and a like calculation of neutral oxygen vacancies was 0.8 eV off."}, "notes": ["Charges from +1 to −1 were calculated, in a supercell of 93 atoms whose images lie 10.1 Å apart. There, at one mean-value k-point, away from Γ, VASP relaxed eleven defect structures with PBEsol, and then, with r²SCAN, the best at each charge that the defect held. A relaxation stops, often at its first step in the second functional, once it is predicted to gain under 4 meV more in the first or 8 meV in the second, and that gain is counted. One that runs out of steps may have up to 50 meV left. The size correction (after Kumagai and Oba) uses a static permittivity of 17 to 58 by axis.", "Only its likeliest places were calculated, so a lower one may have been missed. Only the nearest neighbours are listed, so longer bonds may be left out. In such a compound of Bi, HSE06's gap may be too wide as well as too narrow, and the levels' depths err with it. The edges' error also passes into the formation energies of charged states, and of those with a shallow or localised carrier.", "The remaining notes are on the crystal's structure and ground state.", "With spin–orbit coupling a gap in r²SCAN is usually too narrow, so it needn't be nearer the real one than the gap without."], "caution": "Some of these results are doubtful; see the notes after them.", "values": {"host_band_gap_eV": 4.93, "stable_charges": [1, -1], "transition_levels": [{"charges": "+1/-1", "above_valence_band_eV": 3.61, "below_conduction_band_eV": 1.32}], "formation_energy_with_fermi_level_at_valence_band_top_eV": {"+1": -1.71, "-1": 5.51}, "formation_energy_with_fermi_level_in_mid_gap_eV": 0.76, "growth_for_these_energies": {"favours_the_defect": "most", "chemical_potentials_from_elements_at_0_K_eV": {"H": -0.71}, "in_equilibrium_with": ["H₂ gas at 1000 K and 1 bar"]}}, "structure": {"cell": {"a": 6.979, "b": 7.625, "c": 9.215, "alpha": 107.25, "beta": 93.22, "gamma": 112.18}, "sites": [["Sr", "1a", 0, 0, 0], ["Bi", "2i", 0.1941, 0.6954, 0.6731], ["Bi", "2i", 0.3322, 0.1262, 0.5102], ["Bi", "2i", 0.4352, 0.7892, 0.0837], ["P", "2i", 0.0475, 0.2684, 0.7581], ["P", "2i", 0.3456, 0.3982, 0.2576], ["O", "2i", 0.0477, 0.7891, 0.4142], ["O", "2i", 0.1228, 0.8269, 0.1556], ["O", "2i", 0.1288, 0.261, 0.2782], ["O", "2i", 0.1493, 0.5005, 0.8333], ["O", "2i", 0.2123, 0.1779, 0.76], ["O", "2i", 0.3226, 0.9057, 0.9011], ["O", "2i", 0.353, 0.3261, 0.0844], ["O", "2i", 0.3737, 0.6196, 0.314], ["O", "2i", 0.4449, 0.9702, 0.6343], ["O", "2i", 0.4805, 0.6218, 0.6457]], "relaxed_in": "r²SCAN", "starting_structure": "a measured one from the Crystallography Open Database"}, "ground_state": {"method": "r²SCAN", "program": "our DFT code", "energy_above_hull_meV_per_atom": 0, "magnetic_order": "none"}, "notes_on_the_results": {"notes": ["Aligned by the mean electrostatic potential, HSE06's valence-band top lies 0.61 eV below r²SCAN's, and its conduction-band bottom 0.21 eV above r²SCAN's, whose gap is 4.11 eV with the supercell's settings. These values leave out spin–orbit coupling, which narrows the ground state's gap by 0.55 eV. Unless it is said below, a deep level stays put while those edges move, so its depth changes by that edge's shift.", "The level (+1/−1) takes more than one electron at once (negative U), and there the charge 0 lies 0.40 eV higher with its electron self-trapped (and its self-interaction taken out).", "At a charge of +1, it has 2 O at 1.21 Å. At a charge of −1, it has 2 Bi at 1.97 to 2.23 Å and 2 O at 2.31 to 2.37 Å.", "The following capture's numbers are only for information, and aren't settled, since one of its two states is never stable. At a charge of 0 the defect can capture a hole from the valence-band top, which frees 4.02 eV. The atoms then move, by 5.5 amu^½ Å in mass-weighted distance, and give 1.17 eV to phonons, so the emission peaks at 2.85 eV. Of that relaxation, 0.34 eV is the correction for the cell's size, mostly for the ions' polarisation beyond it. The motion and its forces are only those within the cell. By the forces that set off that motion, the phonons' mean energy is 51 meV, and so the Huang–Rhys factor is 23. That makes the band 0.57 eV wide at half its height in the cold, and 0.66 eV at 300 K. The two states' parabolas cross 1.7 eV up, which is the classical barrier to capture without light. Any error in HSE06's gap passes into these energies. This capture is at the level (+1/0), 4.02 eV above the valence-band top and 0.92 eV below the conduction-band bottom. That isn't among the levels above, since the state at a charge of 0 misses being stable by 0.40 eV where it comes nearest. In that state the electron traps itself. It is shared by two Bi, which close from 3.69 to 3.40 Å and hold 38% and 22% of its orbital.", "With the Fermi level at the valence-band top, the formation energy is 2.31 eV at a charge of 0. By these runs that charge is never stable.", "H₂ is taken as no richer than at 1000 K and 1 bar, and all else is at 0 K. Steam and hydrogen's other gaseous compounds are counted only as solids at 0 K, so in a crystal that hydrogen reduces easily the true formation energy is higher. With the Fermi level less than 1.71 eV above the valence-band top its energy is below zero, so it would form until it had pushed the Fermi level back.", "The remaining notes are on the crystal's structure and ground state.", "Without spin–orbit coupling, a wide gap in r²SCAN of an oxide of Bi is typically within about 10% of the measured edge of absorption."]}, "run_times": {"this_property": ["Our DFT code, r²SCAN single point (31 atoms, 24 k-points): 7 s on 16 vCPUs (AMD EPYC).", "Our DFT code, HSE06 single point with band energies (31 atoms, 18 k-points, bands at 4 k-points): 3.6 min on 16 vCPUs (AMD EPYC).", "Our DFT code, r²SCAN single point with band energies (31 atoms, 60 k-points, bands at 4 k-points): 19 s on 16 vCPUs (AMD EPYC).", "Our DFT code, r²SCAN DFPT Γ-point phonons, permittivity and Born charges with their ground state (31 atoms, 24 k-points, further k-points of its own for the field's response): 2.0 min on 16 vCPUs (AMD EPYC).", "pydefect, finite-size charge corrections, 17 runs: 2 to 4 s each on 4 vCPUs (AMD EPYC), summing to 44 s.", "Its runs, timed or not, include those on the perfect crystal, and any on an element, but not those behind its hull of competing phases."]}}